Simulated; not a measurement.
{"formula": "Ca2Mg3Ga2", "space_group": "C2/m", "property": "orbital make-up of the electronic states", "method": {"name": "r²SCAN, with Löwdin's projections of the states", "program": "our DFT code", "known_error": "In our tests on 61 crystals, our DFT code and VASP agreed within 0.05 eV on a centre and 1 point on a share nine times in ten, but another choice of orbitals often changes a share by 10 to 60% of itself, and typically moves a centre by 0.1 eV, or by 0.3 for an early metal's d and 0.7 for a metal's p."}, "notes": ["Our DFT code projects the states on free atoms' orbitals, made orthogonal by Löwdin's method, and our own script averages over energy, so counts and shares are approximate.", "A shell's centre is the mean energy of the middle 80% of its filled states, over all its element's atoms, and its marks are the means around their 10% and 90% points. Its count includes its share of the bonds, so a formally empty shell has one too.", "Energies are from the Fermi level, and states are counted down to −17 eV. A shell may have gaps between its marks, so its centre is a mean and needn't be a level. Weight in a distant band can pull a mark far out, and the centre too.", "Densities of states are of both spins, and are converged to about 5%, except beside narrow peaks and in dips. Those at the Fermi level are averaged over about 0.1 eV, so beside a steep edge they take in its tail.", "The rest of the states lies in shells that aren't named, such as most elements' outer s, or in no orbital, as between the atoms. Most metals' empty p shells aren't projected on, so their neighbours' counts and shares take in part of that weight.", "The empty d shell of Ca is projected on for the shares, and not for the counts.", "The d shell of Ca is wide enough to take in part of the neighbours' states, so its weight at the Fermi level can be too high."], "structure": {"cell": {"a": 10.921, "b": 4.483, "c": 7.693, "beta": 114.54}, "sites": [["Ca", "4i", 0.3558, 0, 0.2175], ["Mg", "2a", 0, 0, 0], ["Mg", "4i", 0.1282, 0, 0.4322], ["Ga", "4i", 0.3523, 0, 0.7948]], "relaxed_in": "r²SCAN", "starting_structure": "a calculated one from the Alexandria database"}, "values": {"filled_shells": {"Ga 4s": {"electrons_per_atom": 1.7, "centre_eV": -6.11, "lower_mark_eV": -7.6, "upper_mark_eV": -2.3}, "Ga 4p": {"electrons_per_atom": 3.6, "centre_eV": -1.89, "lower_mark_eV": -4.0, "upper_mark_eV": -0.4}}, "states_at_the_fermi_level_per_eV_per_atom": 0.51, "mean_states_per_eV_per_atom_in_ranges_from_the_fermi_level": {"−1.5 to 0 eV": 0.49, "−0.3 to 0 eV": 0.48, "0 to 0.3 eV": 0.51, "0 to 1.5 eV": 0.5}, "shares_at_the_fermi_level_percent": {"Ga 4p": 37, "Ca 3d": 32, "Ga 4s": 2, "the rest": 29}, "states_at_the_fermi_level_per_eV_per_atom_of_its_element": {"Ca 3d": 0.57, "Ga 4s": 0.038, "Ga 4p": 0.67}}, "ground_state": {"method": "r²SCAN", "program": "our DFT code", "energy_above_hull_meV_per_atom": 37, "magnetic_order": "none"}, "notes_on_the_results": {"notes": ["Within 1.5 eV of the Fermi level the density of states, per eV and atom and averaged over about 0.1 eV, is highest (0.56) at +0.45 eV. Within 1.5 eV of the Fermi level it is lowest (0.43) at −0.35 eV."]}, "run_times": {"this_property": ["Our DFT code, r²SCAN single point with density of states, 2 runs (7 atoms, 9×9×9 k-mesh, 16×16×16 k-mesh for the density of states): 40 to 50 s each on 16 vCPUs (AMD EPYC).", "Of these, the runs added for the analysis of the shells (methods run: r²SCAN) used 13 vCPU-minutes.", "Of these, the runs added for the analysis of the Fermi level (methods run: r²SCAN) used 11 vCPU-minutes.", "A calculation may also rest on runs that weren't added for it."]}}